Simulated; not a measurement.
{"formula": "Sr3BiO6", "space_group": "R-3", "property": "surface energy and work function", "of": {"face": "(1 1 -2 3)", "terminations": ["O, with Bi at 0.19 Å beneath it as cut", "2 O, with SrO at 0.49 Å beneath it as cut"]}, "method": {"name": "r²SCAN on a slab", "program": "dft", "known_error": "In our r²SCAN tests on four faces of Fe and Ni, work functions were 0.25 to 1.0 eV too low, and Fe's mean surface energy matched measurement; other magnets' are untested."}, "notes": ["The slab was started in the crystal's magnetic order, and no other was tried at the face.", "The surface stress is rough: in our test on one face of a metal, it went from 0.8 to 1.9 N/m with the mesh and the thickness.", "The cut breaks 9.8 Sr–O (2.46 to 2.62 Å) and 3.6 Bi–O (2.11 to 2.12 Å) bonds per nm², for the two new faces together.", "The slab's two sides differ, so its energy and stress are their means, and any pair of numbers is in the order of the terminations.", "The slab is bare and stoichiometric. A learned potential (PET-OMat) chose its cut and starting positions, from which r²SCAN relaxed it, with its middle held. A reconstruction may have been missed, and no other thickness was tried.", "The values leave out spin–orbit coupling.", "The remaining notes are on the crystal's structure and ground state.", "r²SCAN can give a metal moments that are too large, or that the real one lacks, and can choose the wrong order."], "caution": "Some of these results are doubtful; see the notes after them.", "values": {"mean_surface_energy_J_per_m2": 0.55, "work_function_eV": [5.61, 4.34], "mean_tensile_surface_stress_averaged_over_directions_N_per_m": 0.3, "outer_atoms_move_out_from_slab_middle_A": [{"O": 0.04}, {"O": {"least": -0.53, "greatest": -0.21}}]}, "structure": {"cell": {"a": 10.123, "c": 11.816}, "sites": [["Sr", "18f", 0.0376, 0.2681, 0.2083], ["Bi", "3a", 0, 0, 0], ["Bi", "3b", 0, 0, 0.5], ["O", "18f", 0.0258, 0.1767, 0.8915], ["O", "18f", 0.0284, 0.191, 0.4066]], "relaxed_in": "r²SCAN", "starting_structure": "a calculated one from the Alexandria database", "slab": {"atoms": 80, "thickness_A": 12.4, "surface_cell": {"a": 7.05, "b": 15.96, "gamma": 89.2}}}, "ground_state": {"method": "r²SCAN", "program": "dft", "energy_above_hull_meV_per_atom": 91, "magnetic_order": "ferromagnetic"}, "notes_on_the_results": {"notes": ["Relaxing forms new O–O bonds of 1.35 Å.", "It moves O atoms by up to 2.1 Å, so the values are of a face that has rearranged, and may no longer end as it was cut.", "Another cut of this face gives 0.53 J/m², as the mean of its two sides.", "The remaining notes are on the crystal's structure and ground state.", "The crystal's carriers and moments are those of holes in its anions' p bands. A functional without exact exchange spreads such holes too far, and so can a hybrid on the same symmetric structure. A real crystal would probably trap them, on single anions or in bonds between two, and not be a magnetic metal."]}, "run_times": {"this_property": ["The learned potential PET-OMat, first guess at the structure, which DFT may not use (20 atoms): 9 s on 4 vCPUs (Intel Xeon).", "The learned potential PET-OMat, screening and relaxations of candidate slabs, 4 runs: from 75 s (at most 96 atoms, 1 face) to 4.5 min (at most 96 atoms, 12 faces) on 16 vCPUs, summing to 11 min.", "r²SCAN relaxation in a fixed cell, 2 runs (80 atoms, 18 k-points, spin-polarised, cell with vacuum): 7.2 min (10 steps) and 21 min (12 steps) on 16 vCPUs (AMD EPYC).", "r²SCAN single point (80 atoms, 32 k-points, spin-polarised, cell with vacuum): 9.1 min on 32 vCPUs (AMD EPYC).", "r²SCAN single point, 2 runs (spin-polarised): 6 s (20 atoms, 672 k-points) and 13 s (80 atoms, 32 k-points, cell with vacuum) on one H100 GPU.", "r²SCAN single point (40 atoms, 320 k-points, spin-polarised): 2.6 min on 16 vCPUs (AMD EPYC).", "r²SCAN relaxation in a fixed cell, 3 runs (spin-polarised, cell with vacuum): from 8.5 min (80 atoms, 18 k-points, 6 steps) to 18 min (60 atoms, 24 k-points, 14 steps) on 16 vCPUs (AMD EPYC), summing to 36 min.", "r²SCAN single point (80 atoms, 32 k-points, spin-polarised, cell with vacuum): 24 s on one H100 GPU.", "r²SCAN single point, 3 runs (spin-polarised): from 1.9 min (20 atoms, 624 k-points) to 9.3 min (60 atoms, 48 k-points, cell with vacuum) on 16 vCPUs (AMD EPYC), summing to 20 min.", "Together these used 31 vCPU-hours and 42 s of an H100.", "These runs were for 5 cuts of its faces together."]}}